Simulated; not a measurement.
{"guest": "Al", "face": "IrSi(011)", "about": "Al in place of Si, from the face inwards. That bears on whether it gathers at the face of a growing film of IrSi, or is buried in it. The face was cut from the crystal with a = 5.56, b = 3.29, c = 6.27 Å, with Si outermost.", "method": "Plane-wave PAW DFT in VASP 6.6.1, with its usual datasets at 450 eV. rev-vdW-DF2 made the structures, from the proposals of the learned potential PET-MAD. RPBE, BEEF-vdW and r²SCAN+rVV10 are single points on those, with all lengths scaled to each one's own lattice. The face is an ideal one, in a small cell with no other defect, and energies are electronic unless they say otherwise. The slab is Ir32Si32, 10.3 Å thick with its lowest 20 atoms held, in a cell of 0.79 nm² by 24.1 Å. Its k-mesh is 3×3 for structures and 4×4 shifted for energies, which are extrapolated from a Gaussian smearing of 0.2 eV, and have a dipole correction. The slab's runs have no spin, and each state was tested for a magnet from one start in rev-vdW-DF2. Against rev-vdW-DF2's, lengths are +0.6% in RPBE, +0.3% in BEEF-vdW, -0.5% in r²SCAN+rVV10. The guest is counted from solid Al, and the atom that it replaces from solid Si, which needn't be in equilibrium with this compound.", "search": "One Si atom was replaced in each of 4 of its planes. At each site, PET-MAD relaxed 32 starts up to 1.5 Å off the site, and DFT the lowest one or two that stayed within 2.4 Å of it and left the other atoms on theirs. Any structure in which whole planes of the film had slid was set aside, even if lower, since these values are for the unfaulted film. The guest may be lower between the atoms, on top of the face, or where a neighbour has filled the site, none of which is sought here, and nor is any barrier.", "known_errors": ["Our check against measurements, mostly quoted ones, had only lone atoms in pure metals, with no halogen and only two on a lattice site. It added the interstitials' zero-point energies. For the deepest H's energy against the enthalpy of solution in the bulk, in 14 cases (H), rev-vdW-DF2 was off by a mean 0.11 eV (24% of their mean size), and by 21% in the changes between them, which met our mark. The first figure is 42% in RPBE, 52% in BEEF-vdW and 23% in r²SCAN+rVV10. For the face's state against the deepest, beside the enthalpy of segregation, in 15 cases (C, S, Si and H), rev-vdW-DF2 was off by a mean 0.29 eV (23% of their mean size), and by 56% in the changes between them, which missed our mark. The first figure is 25% in RPBE, 25% in BEEF-vdW and 30% in r²SCAN+rVV10. Those on a lattice site were off by 0.70 eV (50%) and 0.75 eV (79%), against measurements that we had marked beforehand as weak.", "In random samples, the differences between a case's states and tops moved by a mean 0.01 eV (1% of their mean size) and at most 0.10 eV, in 174 cases, with two more k-points each way in rev-vdW-DF2. Lone atoms' formation energies then moved by a mean 0.01 eV (1% of their mean size) and at most 0.14 eV, in 171 cases. The Bader charges' grid wasn't tested.", "Our DFT code, a second code with its own datasets, differed on the energies between states and tops by a mean 0.02 eV (1% of their mean size) and at most 0.14 eV, in 122 cases, and in r²SCAN+rVV10 by a mean 0.02 eV (1% of their mean size) and at most 0.15 eV, in 122 cases. It didn't repeat the formation energies.", "On lattice sites, a larger slab moved those differences in rev-vdW-DF2 by a mean 0.11 eV (13% of their mean size) and at most 0.53 eV, in 18 cases, and the formation energies by a mean 0.09 eV (5% of their mean size) and at most 0.59 eV, in 20 cases.", "Between the atoms, a larger slab moved those differences in rev-vdW-DF2 by a mean 0.08 eV (4% of their mean size) and at most 0.37 eV, in 9 cases, and the formation energies by a mean 0.05 eV (4% of their mean size) and at most 0.20 eV, in 9 cases.", "With three times the starts, on the same potential, 1 of 119 states and 1 of 15 tops were new or over 0.05 eV lower."], "sites": [{"site_under_the_outermost_atoms_Å": 0.0, "the_guest_lies": "in the site", "formation_energy_eV": {"rev-vdW-DF2": -0.02, "RPBE": 0.1, "BEEF-vdW": 0.02, "r²SCAN+rVV10": 0.01, "range": "0.12 eV, of values near zero", "signs": "too near zero to tell"}, "energy_over_that_at_4.5_Å_eV": {"rev-vdW-DF2": -0.25, "RPBE": -0.18, "BEEF-vdW": -0.24, "r²SCAN+rVV10": -0.3, "range": "0.12 eV, 49% of their mean size", "signs": "agree"}, "in_rev-vdW-DF2": {"move_off_the_site_Å": 0.17, "height_over_the_clean_face's_outermost_atoms_Å": 0.13, "nearest_neighbours_Å": {"Ir": [2.47, 2.51, 2.51, 2.53], "Si": [2.62]}, "bader_charge_e": 1.69, "largest_move_of_a_film_atom_Å": 0.17, "it_and_its_neighbours_Å": "Al 0.00 0.00 0.13; Ir -2.30 0.44 -0.65; Ir 2.32 0.50 -0.67; Ir 1.04 -2.02 -0.95; Ir -0.16 2.29 -0.94; Si -1.29 -1.60 -1.49"}}, {"site_under_the_outermost_atoms_Å": 1.5, "the_guest_lies": "in the site", "formation_energy_eV": {"rev-vdW-DF2": 0.28, "RPBE": 0.32, "BEEF-vdW": 0.3, "r²SCAN+rVV10": 0.37, "range": "0.09 eV, 28% of their mean size", "signs": "agree"}, "energy_over_that_at_4.5_Å_eV": {"rev-vdW-DF2": 0.05, "RPBE": 0.04, "BEEF-vdW": 0.04, "r²SCAN+rVV10": 0.06, "range": "0.02 eV, of values near zero", "signs": "agree"}, "in_rev-vdW-DF2": {"move_off_the_site_Å": 0.15, "height_over_the_clean_face's_outermost_atoms_Å": -1.63, "nearest_neighbours_Å": {"Ir": [2.51, 2.51, 2.52, 2.53, 2.54, 2.61], "Si": [2.61, 2.86]}, "bader_charge_e": 2.01, "largest_move_of_a_film_atom_Å": 0.18, "it_and_its_neighbours_Å": "Al 0.00 0.00 -1.63; Ir -0.11 2.39 -0.86; Ir -0.47 -1.03 -3.87; Ir 0.91 -2.16 -0.70; Ir 2.22 0.40 -0.49; Ir -2.26 0.49 -0.58; Si -1.28 -1.59 -0.01; Ir 0.87 1.51 -3.58; Si -2.61 -0.57 -2.67"}}, {"site_under_the_outermost_atoms_Å": 2.7, "the_guest_lies": "in the site", "formation_energy_eV": {"rev-vdW-DF2": 0.01, "RPBE": 0.03, "BEEF-vdW": 0.02, "r²SCAN+rVV10": 0.06, "range": "0.05 eV, of values near zero", "signs": "too near zero to tell"}, "energy_over_that_at_4.5_Å_eV": {"rev-vdW-DF2": -0.21, "RPBE": -0.24, "BEEF-vdW": -0.25, "r²SCAN+rVV10": -0.25, "range": "0.04 eV, 17% of their mean size", "signs": "agree"}, "in_rev-vdW-DF2": {"move_off_the_site_Å": 0.14, "height_over_the_clean_face's_outermost_atoms_Å": -2.57, "nearest_neighbours_Å": {"Ir": [2.45, 2.53, 2.55, 2.58, 2.59, 2.62], "Si": [2.78, 2.88]}, "bader_charge_e": 2.04, "largest_move_of_a_film_atom_Å": 0.19, "it_and_its_neighbours_Å": "Al 0.00 0.00 -2.57; Ir 0.46 1.05 -0.40; Ir -0.94 2.11 -3.60; Ir 0.15 -2.37 -3.49; Ir -0.84 -1.49 -0.64; Ir 2.28 -0.48 -3.70; Ir -2.26 -0.43 -3.83; Si 1.28 1.58 -4.46; Si 2.62 0.59 -1.52"}}, {"site_under_the_outermost_atoms_Å": 4.5, "the_guest_lies": "in the site", "formation_energy_eV": {"rev-vdW-DF2": 0.23, "RPBE": 0.28, "BEEF-vdW": 0.26, "r²SCAN+rVV10": 0.31, "range": "0.08 eV, 30% of their mean size", "signs": "agree"}, "in_rev-vdW-DF2": {"move_off_the_site_Å": 0.03, "height_over_the_clean_face's_outermost_atoms_Å": -4.49, "nearest_neighbours_Å": {"Ir": [2.47, 2.48, 2.49, 2.51, 2.58, 2.59], "Si": [2.72, 2.73]}, "bader_charge_e": 2.02, "largest_move_of_a_film_atom_Å": 0.1, "it_and_its_neighbours_Å": "Al 0.00 0.00 -4.49; Ir 0.97 -2.13 -3.69; Ir -0.22 -1.21 -6.65; Ir -0.12 2.35 -3.68; Ir -2.25 0.46 -3.49; Ir 2.33 0.38 -3.44; Ir 1.08 1.33 -6.44; Si -1.23 -1.63 -2.70; Si -2.39 -0.74 -5.58"}}], "run_times": ["rev-vdW-DF2 single points on a crystal at several volumes in VASP, 3 runs (1 to 8 atoms): 364 to 931 s each on 16 vCPUs (AMD EPYC).", "RPBE single points on a crystal at several volumes in VASP, 3 runs (1 to 8 atoms): 19 to 225 s each on 16 vCPUs (AMD EPYC).", "BEEF-vdW single points on a crystal at several volumes in VASP, 3 runs (1 to 8 atoms): 347 to 875 s each on 16 vCPUs (AMD EPYC).", "r²SCAN+rVV10 single points on a crystal at several volumes in VASP, 3 runs (1 to 8 atoms): 100 to 589 s each on 16 vCPUs (AMD EPYC).", "a search with the learned potential PET-MAD, 5 runs (64 atoms): 47 to 78 s each on 16 vCPUs (AMD EPYC).", "rev-vdW-DF2 relaxation of a slab in VASP, with the learned potential PET-MAD choosing the steps, 6 runs (64 atoms): 1,043 to 1,750 s each on 16 vCPUs (AMD EPYC).", "rev-vdW-DF2 single point on a slab in VASP, with Bader's charges by critic2, 5 runs (64 atoms): 475 to 879 s each on 16 vCPUs (AMD EPYC, Intel Xeon).", "RPBE, BEEF-vdW and r²SCAN+rVV10 single points on a slab in VASP, 5 runs (64 atoms): 1,729 to 2,864 s each on 16 vCPUs (AMD EPYC, Intel Xeon).", "rev-vdW-DF2 test for spin in VASP, 5 runs (64 atoms): 935 to 1,818 s each on 16 vCPUs (AMD EPYC)."]}